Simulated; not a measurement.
{"formula": "FrAuO2", "space_group": "Cmcm", "property": "refractive index and optical absorption", "method": {"name": "r²SCAN+rVV10 by independent particles, moved to HSE06's gap, without excitons, local fields, phonons or spin–orbit coupling", "program": "dft", "known_error": "In our tests on 54 crystals with direct gaps over 1.2 eV, it missed the refractive index measured below the gap by 3% on average, while Abbe numbers were about a quarter too high, and absorption near the edge was often only half the measured."}, "notes": ["If p, d or f levels of Au form a band edge, spin–orbit coupling mixes them, which can brighten a weak or forbidden transition, though not one that parity forbids, and can shrink the spread between polarisations.", "If this gap lies between the filled and the empty d levels of Au, excitations within that shell can absorb light far below it.", "The onsets share the error of HSE06's gap. In our one test on a compound with trivalent Cu, Ag or Au, the mixed-valent AgO, HSE06's gap was a few tenths of an eV narrower than the measured one, though it often overstates other metals' gaps between d levels.", "Coordinates of k are in the reciprocal axes of the conventional cell.", "The remaining notes are on the crystal's structure and ground state.", "Nearly all the compounds of Fr from which the hull is built are copies of like elements' compounds, so a missing competing phase is likelier than usual.", "In our tests on compounds of Rh, Ir, Pd, Pt or Au with oxygen or a halogen, the gap in r²SCAN+rVV10 was typically 30 to 50% narrower than HSE06's, which may itself be too wide."], "values": {"refractive_index_at_long_wavelengths": 1.91, "electronic_permittivity": 3.63, "refractive_index_at_589_nm": 1.96, "refractive_index_at_589_nm_by_polarisation": {"along a": 1.71, "along b": 2.0, "along c": 2.14}, "birefringence_at_long_wavelengths": 0.377, "birefringence_at_589_nm": 0.425, "abbe_number": 24, "onset_of_direct_absorption_at_1_per_μm_eV": 3.9, "onset_above_band_gap_eV": 0.62, "onset_of_direct_absorption_at_10_per_μm_eV": 4.57, "direct_absorption_at_589_nm_per_μm": 0, "efficiency_of_an_ideal_solar_cell_0.5_μm_thick_by_direct_absorption_percent": 0.3}, "structure": {"cell": {"a": 5.185, "b": 12.739, "c": 6.046}, "sites": [["Fr", "4c", 0, 0.1927, 0.25], ["Au", "4c", 0, 0.4977, 0.25], ["O", "8f", 0, 0.3964, 0.5043]], "relaxed_in": "r²SCAN+rVV10", "starting_structure": "a guess, made by putting other elements into another crystal's structure, with its cell estimated from like compounds, by learned potentials and a fit to DFT's volumes"}, "ground_state": {"method": "r²SCAN+rVV10", "program": "dft", "energy_above_hull_meV_per_atom": 0, "magnetic_order": "none"}, "notes_on_the_results": {"notes": ["Every transition is moved up by 1.40 eV, which makes the least direct gap 3.65 eV, as in HSE06. The band gap in HSE06 is 3.29 eV, and without phonons nothing is absorbed between the two.", "The transition across r²SCAN+rVV10's least direct gap, at a point near k = (0.44, 0, 0), is weak: its Kane energy 2|p|²/m is 0.02 eV, as a mean over polarisations (0.00 along a, 0.06 along b and 0.00 along c). The first transition at that point whose mean Kane energy is 1 eV or more lies 2.67 eV higher.", "Some polarisation reaches 1 per μm at 3.68 eV, and each has done so by 4.07 eV. But they don't all reach it at once until 4.31 eV. By axis, it is first reached at 4.06 eV along a, 3.68 eV along b and 3.86 eV along c.", "Up to 11 eV, the mean ε₂, smoothed by 0.1 eV, has peaks of 1.8 at 4.7 eV, 6.6 at 5.7 eV, 5.0 at 6.9 eV and 4.3 at 8.6 eV.", "In hindsight, the test on AgO probably shows no error of HSE06's."]}, "run_times": {"this_property": ["HSE06 single point with band energies (8 atoms, 48 k-points, bands at 4 k-points): 18 s on 16 vCPUs (Intel Xeon).", "r²SCAN+rVV10 single point with independent-particle optics, 2 runs (8 atoms, 96 k-points): 17 s (1 k-point for the optics, 15 empty bands) and 4.2 min (37 empty bands, k·p interpolation between the k-points) on 4 vCPUs.", "Together these used 23 vCPU-minutes."]}}